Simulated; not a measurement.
{"formula": "Li3YBr6", "space_group": "C2", "property": "relaxed structure and formation energy", "method": {"name": "r²SCAN+rVV10", "program": "dft"}, "notes": ["A learned potential took the relaxation's first steps, and DFT finished it. No distortion of lower symmetry was looked for, except any that an order of spins or orbitals brings, so the crystal may be unstable against one.", "The hull is built from a list of measured and predicted phases of these elements, in the same method. Most of those were relaxed by a learned potential and then loosely by DFT, which in a few left the potential's cell as it was.", "In our tests the cohesive energies of 22 transition metals missed by 0.4 eV per atom on average, and a compound carries its elements' errors in proportion.", "A label such as Li1 counts that element's sites, in the structure's order.", "The formation energy is relative to bcc Li, hcp Y (ferromagnetic in r²SCAN+rVV10, unlike the real metal; the moments lower that metal by about 40 meV per Y atom) and solid Br₂.", "The gap of a halide in r²SCAN+rVV10 is typically 25 to 35% too narrow, by our tests."], "values": {"formation_energy_eV_per_atom": -1.891, "energy_above_hull_meV_per_atom": 3, "cohesive_energy_eV_per_atom": 3.7, "band_gap_eV": 4.58, "gap_is_direct": false, "least_direct_gap_eV": 4.64, "density_g_per_cm3": 3.82, "volume_Å3_per_atom": 25.6, "magnetic_order": "none", "dimensions_of_bonding": 3, "is_polar": true, "nearest_neighbours_Å": {"Li–Br": 2.7, "Y–Br": 2.78}, "neighbours": {"Li1, Li2 and Li3": "6 Br at 2.70 to 2.84 Å [LiBr₆ octahedron, angles 85 to 94°]", "Y": "6 Br (4 at 2.78 and 2 at 2.79 Å) [YBr₆ octahedron, angles 88 to 94°]", "Br1 and Br2": "3 Li at 2.70 to 2.84 Å and 1 Y at 2.78 to 2.79 Å", "Br3": "3 Li (2 at 2.70 and 1 at 2.77 Å) and 1 Y at 2.78 Å"}, "shortest_distances_of_other_pairs_Å": {"Li–Li": 3.9, "Li–Y": 3.9}, "lowest_mixture_of_other_formulas": [{"formula": "LiBr", "space_group": "Fm-3m", "share_of_atoms": 0.6, "formation_energy_eV_per_atom": -1.736, "structure_is_from": "the Materials Project"}, {"formula": "YBr3", "space_group": "C2/m", "share_of_atoms": 0.4, "formation_energy_eV_per_atom": -2.13, "structure_is_from": "the Materials Project"}], "energy_above_that_mixture_meV_per_atom": 3}, "structure": {"cell": {"a": 6.816, "b": 11.812, "c": 6.762, "beta": 109.89}, "sites": [["Li", "2a", 0, 0, 0], ["Li", "2a", 0, 0.3388, 0], ["Li", "2b", 0, 0.5043, 0.5], ["Y", "2a", 0, 0.6692, 0], ["Br", "4c", 0.2425, 0.4991, 0.2527], ["Br", "4c", 0.2447, 0.1624, 0.2453], ["Br", "4c", 0.2462, 0.3394, 0.7599]], "relaxed_in": "r²SCAN+rVV10", "before_relaxation": {"source": "a guess, made by putting other elements into another crystal's structure, and relaxing or resizing it with learned potentials", "space_group": "C2", "cell": {"a": 6.889, "b": 11.895, "c": 6.869, "beta": 109.71}, "sites": [["Li", "2a", 0, 0, 0], ["Li", "2a", 0, 0.3375, 0], ["Li", "2b", 0, 0.5004, 0.5], ["Y", "2a", 0, 0.6689, 0], ["Br", "4c", 0.2373, 0.4989, 0.2508], ["Br", "4c", 0.2451, 0.16, 0.2407], ["Br", "4c", 0.248, 0.3389, 0.7658]]}}, "notes_on_the_results": {"notes": ["Through their 6 Br, Li1 and Li2 each share edges with 5 Li and 3 Y, and corners with 2 Li (Li–Br–Li 176 to 178°). Through its 6 Br, Li3 shares edges with 4 Li and 2 Y, and corners with 4 Li (Li–Br–Li 176 to 178°) and 2 Y. Through its 6 Br, Y shares edges with 8 Li, and corners with 2 Li.", "Another structure of this formula, one from the Materials Project in space group C2/c, lies 2 meV per atom above the crystal, which counts as a tie, and has nearly the same volume.", "The relaxed crystal is itself among the listed phases, one built by analogy with a form of Li₃ErBr₆.", "No moments survive from a start with parallel spins.", "The band gap is indirect, from Γ to the zone-boundary point k = (0.5, 0.5, −0.5). The least direct gap lies at the zone-boundary point k = (0, 1, 0). Here k is in the reciprocal axes of the conventional cell."], "on_the_method": {"known_error": "On compounds with a large volume per atom in our tests, it missed measured formation enthalpies by 0.06 eV per atom and volumes by 1.7% on average. Its competing phases and elements may have used any of our builds. Put on one zero, their energies agreed within 0.13 meV per atom in nine of ten, but about one magnetic run in fifty ended in another state."}}, "run_times": {"relaxation_and_ground_state": ["The learned potential PET-MAD, first guess at the structure, which DFT may not use (10 atoms): 14 s on 4 vCPUs (AMD EPYC).", "r²SCAN+rVV10 single point (10 atoms, 36 k-points, spin-polarised): 22 s on 4 vCPUs (Intel Xeon).", "r²SCAN+rVV10 single point (10 atoms, 180 k-points): 7 s on 16 vCPUs (Intel Xeon).", "r²SCAN+rVV10 relaxation (10 atoms, 36 k-points, 5 steps): 5 s on 16 vCPUs (AMD EPYC).", "r²SCAN+rVV10 single point with band energies (10 atoms, 36 k-points, bands at 68 k-points): 11 s on 16 vCPUs (Intel Xeon).", "r²SCAN+rVV10 single point with band energies (10 atoms, 36 k-points, bands at 18 k-points): 19 s on 4 vCPUs (Intel Xeon).", "Together these used 9.8 vCPU-minutes."]}}